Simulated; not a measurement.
{"formula": "Ba2EuPtO6", "space_group": "Fm-3m", "property": "magnetic ordering temperature, exchange couplings and magnons", "method": {"name": "r²SCAN+U (U = 5.4 eV on Eu) linear response, with a classical Monte Carlo", "program": "The DFT code and UppASD 6.0.2", "known_error": "Our tests had too few crystals with such spins to give its error."}, "notes": ["The spins are turned slightly, with all the electrons free to relax, and the energy is mapped on E = −Σ J e·e over pairs of unit vectors, so a positive J favours parallel spins.", "The response is on a k-mesh of 729 points, with 112 empty bands and a smearing of 0.1 eV.", "The Curie–Weiss temperature is much rougher than an ordering temperature, and can have the wrong sign where couplings compete.", "The values leave out spin–orbit coupling.", "The remaining notes are on the crystal's structure and ground state.", "r²SCAN puts Eu's filled 4f levels too high, which narrows the gap of a compound of divalent Eu or closes it, and its volume can be 5% too small. It also binds trivalent Eu too weakly, by about 0.6 eV for each Eu atom beyond its usual error, in our test against measurement.", "Without a U, r²SCAN can turn an insulating oxide or halide with moments into a metal.", "The magnetic orders were compared without spin–orbit coupling, which is strong on Pt, and can change which is lowest.", "r²SCAN can give a metal moments that are too large, or that the real one lacks, and can choose the wrong order."], "caution": "Some of these results are doubtful; see the notes after them.", "structure": {"cell": {"a": 8.434}, "sites": [["Ba", "8c", 0.25, 0.25, 0.25], ["Eu", "4a", 0, 0, 0], ["Pt", "4b", 0.5, 0.5, 0.5], ["O", "24e", 0.2656, 0, 0]], "relaxed_in": "r²SCAN", "starting_structure": "a calculated one from the Alexandria database"}, "values": {"curie_temperature_K": null}, "ground_state": {"method": "r²SCAN", "program": "dft", "energy_above_hull_meV_per_atom": 0, "magnetic_order": "ferrimagnetic"}, "notes_on_the_results": {"notes": ["None of the figures below is given as a value, since its Eu has the moment of the trivalent ion, whose real orbital moment cancels its spin, so that the real crystal may lack the model's spins on Eu.", "An oxide or a halide without a gap is often a false metal, whose couplings can be far from the real crystal's.", "In this calculation it is a metal. Its spins are Eu 5.00 μB, with what they induce around them. The moment on Pt (0.35 μB) counts as induced, and not as a spin.", "The chief couplings in meV, each with the first atom's number of such neighbours: Eu–Eu +0.44 (12 at 5.96 Å), +0.32 (6 at 8.43 Å), +0.11 (24 at 10.33 Å).", "All of one atom's couplings add up to: Eu +8.70 meV. The model fades them out between 7 and 14 Å, and each sum is of the faded ones, though the chief couplings are given whole.", "In the model this order is stable against every small turn, so no spiral, canting or other order lies lower.", "In a classical Monte Carlo (UppASD) it orders at 30 K, against 34 K in mean field. The order's stiffness depends on distant couplings, which fade out of the model between 7 and 14 Å, so the Monte Carlo's figure is rough. The Curie–Weiss temperature is +34 K.", "Magnons, by UppASD's linear spin-wave theory without anisotropy: their band is 4.1 meV wide, and the stiffness D of ħω = Dq² is 33 meV Å². That is an exchange stiffness A of 0.44 pJ/m. But the long waves depend too much on distant couplings for that to be given as a value. The higher magnons would be broadened by the electrons' spin flips.", "The remaining notes are on the crystal's structure and ground state.", "Its Eu has a moment of about 6 μB, which marks it as trivalent, or nearly so. The real trivalent ion has no moment in its ground state, since its orbital moment, which is left out here, cancels its spin. r²SCAN also puts its one empty majority-spin 4f level at or just above the Fermi level, which closes any real gap or makes it far too narrow.", "A distortion to a lower symmetry shifts atoms by up to 0.01 Å, which is averaged out in the structure that is given.", "Spin–orbit coupling takes the ground state's density of states at the Fermi level from 0.65 to 0.48 per eV per atom. So large a change may come from a sharp peak, and is then unreliable."]}, "run_times": {"this_property": ["r²SCAN+U single point (10 atoms, 5×5×5 k-mesh, spin-polarised, light settings): 8 s on 4 vCPUs (Intel Xeon).", "r²SCAN+U single point with exchange couplings (10 atoms, 9×9×9 k-mesh, spin-polarised): 10 min on 16 vCPUs (Intel Xeon).", "UppASD, classical Heisenberg Monte Carlo temperature scan with the model's ground state and spin waves (1 spin and 39 couplings per cell, supercells of some thousands of spins): 22 s on 16 vCPUs (AMD EPYC).", "Together these used 2.8 vCPU-hours."]}}